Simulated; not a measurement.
{"formula": "C15H11NO2", "space_group": "P2_1", "property": "electric field gradients and quadrupole couplings", "method": {"name": "r²SCAN+rVV10", "program": "dft", "known_error": "In our tests on 74 crystals, 83 quadrupole couplings of various elements lay typically 10% from the measured ones, and within 25% four times in five, though small ones can be far off."}, "notes": ["The gradients are for atoms at rest. Vzz is the tensor's principal value of largest size. A coupling is the size of eQVzz/h, for the isotope's tabulated quadrupole moment Q (Stone, IAEA, INDC(NDS)-0833, 2021). A site's number counts its element's sites in the structure's order.", "Our tests had no ²H, and no ¹⁴N in a molecule. Where water or a CH₃, NH₃ or NH₄ group turns, a measured coupling is an average, and can be far smaller."], "caution": "The crystal's structure or ground state is in some doubt; see the notes after the results.", "values": {"sites": {"C1": {"Vzz_1e21_V_per_m2": 3.96, "asymmetry": 0.15}, "C2": {"Vzz_1e21_V_per_m2": 2.78, "asymmetry": 0.21}, "C3": {"Vzz_1e21_V_per_m2": -3.29, "asymmetry": 0.46}, "C4": {"Vzz_1e21_V_per_m2": 2.23, "asymmetry": 0.24}, "C5": {"Vzz_1e21_V_per_m2": 3.0, "asymmetry": 0.11}, "C6": {"Vzz_1e21_V_per_m2": 3.54, "asymmetry": 0.4}, "C7": {"Vzz_1e21_V_per_m2": 2.51, "asymmetry": 0.02}, "C8": {"Vzz_1e21_V_per_m2": 2.55, "asymmetry": 0.53}, "C9": {"Vzz_1e21_V_per_m2": 3.25, "asymmetry": 0.59}, "C10": {"Vzz_1e21_V_per_m2": 1.53, "asymmetry": 0.28}, "C11": {"Vzz_1e21_V_per_m2": 3.01, "asymmetry": 0.1}, "C12": {"Vzz_1e21_V_per_m2": 3.48, "asymmetry": 0.12}, "C13": {"Vzz_1e21_V_per_m2": 2.81, "asymmetry": 0.21}, "C14": {"Vzz_1e21_V_per_m2": 4.52, "asymmetry": 0.19}, "C15": {"Vzz_1e21_V_per_m2": 3.02, "asymmetry": 0.11}, "H1": {"Vzz_1e21_V_per_m2": 2.86, "asymmetry": 0.06, "isotope": "2H", "quadrupole_coupling_size_MHz": 0.198, "highest_NQR_line_MHz": 0.151}, "H2": {"Vzz_1e21_V_per_m2": 2.85, "asymmetry": 0.07, "isotope": "2H", "quadrupole_coupling_size_MHz": 0.197, "highest_NQR_line_MHz": 0.151}, "H3": {"Vzz_1e21_V_per_m2": 2.63, "asymmetry": 0.06, "isotope": "2H", "quadrupole_coupling_size_MHz": 0.182, "highest_NQR_line_MHz": 0.139}, "H4": {"Vzz_1e21_V_per_m2": 2.8, "asymmetry": 0.03, "isotope": "2H", "quadrupole_coupling_size_MHz": 0.194, "highest_NQR_line_MHz": 0.147}, "H5": {"Vzz_1e21_V_per_m2": 2.89, "asymmetry": 0.07, "isotope": "2H", "quadrupole_coupling_size_MHz": 0.2, "highest_NQR_line_MHz": 0.153}, "H6": {"Vzz_1e21_V_per_m2": 2.88, "asymmetry": 0.07, "isotope": "2H", "quadrupole_coupling_size_MHz": 0.199, "highest_NQR_line_MHz": 0.152}, "H7": {"Vzz_1e21_V_per_m2": 2.61, "asymmetry": 0.06, "isotope": "2H", "quadrupole_coupling_size_MHz": 0.18, "highest_NQR_line_MHz": 0.138}, "H8": {"Vzz_1e21_V_per_m2": 2.88, "asymmetry": 0.06, "isotope": "2H", "quadrupole_coupling_size_MHz": 0.199, "highest_NQR_line_MHz": 0.152}, "H9": {"Vzz_1e21_V_per_m2": 2.87, "asymmetry": 0.05, "isotope": "2H", "quadrupole_coupling_size_MHz": 0.199, "highest_NQR_line_MHz": 0.151}, "H10": {"Vzz_1e21_V_per_m2": 2.87, "asymmetry": 0.05, "isotope": "2H", "quadrupole_coupling_size_MHz": 0.198, "highest_NQR_line_MHz": 0.151}, "H11": {"Vzz_1e21_V_per_m2": 2.9, "asymmetry": 0.07, "isotope": "2H", "quadrupole_coupling_size_MHz": 0.2, "highest_NQR_line_MHz": 0.153}, "O1": {"Vzz_1e21_V_per_m2": -15.3, "asymmetry": 0.07, "isotope": "17O", "quadrupole_coupling_size_MHz": 9.46, "highest_NQR_line_MHz": 2.84}, "O2": {"Vzz_1e21_V_per_m2": -17.5, "asymmetry": 0.33, "isotope": "17O", "quadrupole_coupling_size_MHz": 10.8, "highest_NQR_line_MHz": 3.18}, "N": {"Vzz_1e21_V_per_m2": -7.63, "asymmetry": 0.13, "Vzz_axis": "at 88° to its shortest bond (to C)", "isotope": "14N", "quadrupole_coupling_size_MHz": 3.77, "highest_NQR_line_MHz": 2.96}}}, "structure": {"cell": {"a": 6.464, "b": 4.823, "c": 17.739, "beta": 97.37}, "sites": [["C", "2a", 0.033, 0.0023, 0.0896], ["C", "2a", 0.0404, 0.678, 0.3814], ["C", "2a", 0.0683, 0.1366, 0.8336], ["C", "2a", 0.0842, 0.821, 0.1507], ["C", "2a", 0.0921, 0.8803, 0.4363], ["C", "2a", 0.1292, 0.3703, 0.2758], ["C", "2a", 0.1617, 0.5, 0.9547], ["C", "2a", 0.185, 0.5945, 0.334], ["C", "2a", 0.2408, 0.7914, 0.7797], ["C", "2a", 0.2656, 0.1339, 0.8777], ["C", "2a", 0.2892, 1.002, 0.4444], ["C", "2a", 0.314, 0.3142, 0.9382], ["C", "2a", 0.3811, 0.7189, 0.3419], ["C", "2a", 0.3881, 0.9206, 0.8469], ["C", "2a", 0.4333, 0.9224, 0.3966], ["H", "2a", -0.0213, 0.9443, 0.4729], ["H", "2a", 0.1136, 0.0838, 0.6248], ["H", "2a", 0.0938, 0.177, 0.3036], ["H", "2a", 0.1492, 0.1503, 0.0768], ["H", "2a", 0.1916, 0.6409, 1.0023], ["H", "2a", 0.2368, 0.8295, 0.1838], ["H", "2a", 0.2581, 0.331, 0.243], ["H", "2a", 0.3297, 0.1612, 0.4868], ["H", "2a", 0.4666, 0.3084, 0.9717], ["H", "2a", 0.415, 0.5216, 0.5992], ["H", "2a", 0.4936, 0.6599, 0.3043], ["O", "2a", 0.2823, 0.6023, 0.7392], ["O", "2a", 0.4332, 0.3469, 0.1346], ["N", "2a", 0.0569, 0.9349, 0.7764]], "relaxed_in": "r²SCAN+rVV10", "starting_structure": "a measured one from the Crystallography Open Database"}, "ground_state": {"method": "r²SCAN+rVV10", "program": "dft", "energy_above_hull_meV_per_atom": 210, "magnetic_order": "none"}, "notes_on_the_results": {"notes": ["Among the atoms of N, Vzz lies along 2 different directions.", "By Löwdin's projections, N's p orbital along the axis of Vzz holds 1.55 electrons, and the two across it 1.18 each on average. These counts move charge from anions to cations, so they compare only between sites with like neighbours, and to about 0.03 electron. In our tests such counts followed large changes of a gradient, but not always those of about 10%.", "The remaining notes are on the crystal's structure and ground state.", "Its volume ends 5% smaller than in the measured structure from which it began. The calculation leaves out thermal and zero-point expansion.", "In our tests on crystals of molecules, so narrow a gap in r²SCAN+rVV10 was typically 25 to 40% narrower than HSE06's, which may itself be too narrow."]}, "run_times": {"this_property": ["r²SCAN+rVV10 single point with electric field gradients (58 atoms, 80 k-points): 23 s on 16 vCPUs (AMD EPYC).", "r²SCAN+rVV10 single point (58 atoms, 80 k-points): 41 s on 16 vCPUs (AMD EPYC).", "Together these used 17 vCPU-minutes."]}}